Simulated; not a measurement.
{"formula": "KUNb6Cl18", "space_group": "R3", "property": "Bader charges", "method": {"name": "r²SCAN+U (U = 1 eV on uranium), with Bader's analysis of the density", "program": "our DFT code", "known_error": "In our tests on over 100 crystals, our DFT code's and VASP's mean charges of an element differed by 0.01 e in the median, and by about 0.3 e at most, in perchlorates, where our DFT code's match a calculation with all the electrons."}, "notes": ["Sites are numbered by element in the order of the structure's list, and are given only where an element's atoms differ by 0.05 e or more.", "A Bader charge is not an oxidation state: in a salt it's usually smaller, and in an alloy it also counts how the atoms share the space.", "Our own script averages the atoms' charges, and gives any maximum of the density on a bond between two like atoms of a non-metal or metalloid to those atoms.", "The values leave out spin–orbit coupling.", "The remaining notes are on the crystal's structure and ground state.", "The ground state's moments on uranium are the spins alone, without the orbital moments that spin–orbit coupling brings. The real moments on uranium, and their order, may be quite different, or they may vanish.", "In our tests on UO₂, CeO₂ and CeF₃, the gap in r²SCAN+U was about 1 to 3 eV too narrow (against the measured gaps in Chen and Kaltsoyannis, J. Phys. Chem. C 126, 11426, 2022; Lukens et al., Chemical Science, 2023; and Itoh et al., Journal of Luminescence, 2009).", "With spin–orbit coupling a gap in r²SCAN+U is usually too narrow, so it needn't be nearer the real one than the gap without.", "r²SCAN+U can choose the wrong magnetic order, or give one to a crystal that really has none."], "caution": "The crystal's structure or ground state is in some doubt; see the notes after the results.", "values": {"mean_charges_e": {"K": 0.91, "U": 2.16, "Nb": 1.39, "Cl": -0.63}, "charges_of_unlike_sites_e": {"Cl1": -0.69, "Cl2": -0.61, "Cl3": -0.58, "Cl4": -0.72, "Cl5": -0.61, "Cl6": -0.61}, "mean_basin_volumes_Å3": {"K": 23.8, "U": 21.9, "Nb": 13.8, "Cl": 28.6}}, "structure": {"cell": {"a": 9.435, "c": 25.912}, "sites": [["K", "3a", 0, 0, 0.0012], ["U", "3a", 0, 0, 0.2789], ["Nb", "9b", 0.0367, 0.1938, 0.8257], ["Nb", "9b", 0.1771, 0.7042, 0.4008], ["Cl", "9b", 0.0284, 0.2532, 0.2185], ["Cl", "9b", 0.0438, 0.2289, 0.6713], ["Cl", "9b", 0.0627, 0.2532, 0.4469], ["Cl", "9b", 0.1093, 0.7014, 0.0079], ["Cl", "9b", 0.1432, 0.7285, 0.7794], ["Cl", "9b", 0.1489, 0.7103, 0.5554]], "relaxed_in": "r²SCAN+U (U = 1 eV on uranium)", "starting_structure": "a guess, made by putting other elements into another crystal's structure, and relaxing or resizing it with learned potentials"}, "ground_state": {"method": "r²SCAN+U", "program": "our DFT code", "energy_above_hull_meV_per_atom": 0, "magnetic_order": "ferromagnetic", "kind_of_order_is_decided_in_this_method": false}, "notes_on_the_results": {"notes": ["The basins leave out 4% of the cell, where the density is under 0.001 electrons per bohr³.", "The remaining notes are on the crystal's structure and ground state.", "The magnetic order is undecided, since the lowest states are too close to rank with confidence. The spins lie 9.4 Å or more apart and hardly couple, so they would be paramagnetic at all but the lowest temperatures."]}, "run_times": {"this_property": ["Our DFT code, r²SCAN+U single point with Bader charges (26 atoms, 4×4×4 k-mesh, spin-polarised): 3.8 min on 16 vCPUs (Intel Xeon)."]}}